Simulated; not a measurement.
{"formula": "Cu5In", "space_group": "P-62m", "property": "Bader charges", "method": {"name": "r²SCAN, with Bader's analysis of the density", "program": "our DFT code", "known_error": "In our tests on over 100 crystals, our DFT code's and VASP's mean charges of an element differed by 0.01 e in the median, and by about 0.3 e at most, in perchlorates, where our DFT code's match a calculation with all the electrons."}, "notes": ["A Bader charge is not an oxidation state: in a salt it's usually smaller, and in an alloy it also counts how the atoms share the space.", "Our own script averages the atoms' charges, and gives any maximum of the density on a bond between two like atoms of a non-metal or metalloid to those atoms.", "Electrons between the atoms, as in an electride, count as an atom's unless the density has a maximum there."], "values": {"mean_charges_e": {"Cu": -0.08, "In": 0.39}, "mean_basin_volumes_Å3": {"Cu": 12.5, "In": 15.9}}, "structure": {"cell": {"a": 4.599, "c": 4.268}, "sites": [["Cu", "2c", "1/3", "2/3", 0], ["Cu", "3g", 0.3618, 0, 0.5], ["In", "1a", 0, 0, 0]], "relaxed_in": "r²SCAN", "starting_structure": "a calculated one from the Alexandria database"}, "ground_state": {"method": "r²SCAN", "program": "our DFT code", "energy_above_hull_meV_per_atom": 35, "magnetic_order": "none"}, "run_times": {"this_property": ["Our DFT code, r²SCAN single point with Bader charges (6 atoms, 1,452 k-points): 19 s on 4 vCPUs (AMD EPYC)."]}}